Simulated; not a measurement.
{"formula": "SrMoO4", "space_group": "P2_1/c", "property": "point defect", "of": {"defect": "interstitial O"}, "method": {"name": "r²SCAN supercell at one k-point, searched from several starting structures in PBEsol, corrected for its size, and set against HSE06's band edges", "program": "VASP 6.6.1, with our DFT code for the band edges and the permittivity, and pydefect 0.10.1 for the correction"}, "notes": ["Charges from +4 to −2 were calculated, in a supercell of 72 atoms whose images lie 10.3 Å apart. There, at one mean-value k-point, away from Γ, VASP relaxed 23 defect structures with PBEsol, and then, with r²SCAN, the best at each charge that the defect held. A relaxation stops, often at its first step in the second functional, once it is predicted to gain under 4 meV more in the first or 8 meV in the second, and that gain is counted. One that runs out of steps may have up to 50 meV left. The size correction (after Kumagai and Oba) uses a static permittivity of 7.6 to 11.5 by axis.", "Each charge's spin was chosen at a k-point that splits degenerate levels, and in PBEsol unless another came close there, so a higher one may be the true one. Only its likeliest places were calculated, so a lower one may have been missed. Only the nearest neighbours are listed, so longer bonds may be left out.", "The remaining notes are on the crystal's structure and ground state.", "In a wide-gap oxide of Ti, V, Nb, Ta, Mo or W, the gap in r²SCAN is typically 0 to 15% below the measured edge of absorption, by our tests."], "caution": "Some of these results are doubtful; see the notes after them.", "structure": {"cell": {"a": 7.088, "b": 7.521, "c": 8.726, "beta": 126.66}, "sites": [["Sr", "4e", 0.1727, 0.1522, 0.2731], ["Mo", "4e", 0.3152, 0.6653, 0.1965], ["O", "4e", 0.1239, 0.6498, 0.6116], ["O", "4e", 0.1845, 0.0025, 0.7486], ["O", "4e", 0.3373, 0.6043, 0.0128], ["O", "4e", 0.392, 0.2188, 0.113]], "relaxed_in": "r²SCAN", "starting_structure": "a guess, made by putting other elements into another crystal's structure, and relaxing or resizing it with learned potentials"}, "values": {"stable_charges": null, "transition_levels": null, "formation_energy_with_fermi_level_at_valence_band_top_eV": null, "formation_energy_with_fermi_level_in_mid_gap_eV": null}, "ground_state": {"method": "r²SCAN", "program": "our DFT code", "energy_above_hull_meV_per_atom": 53, "magnetic_order": "none"}, "notes_on_the_results": {"notes": ["The band edges are HSE06's, by our DFT code, 5.7 eV apart. Aligned by the mean electrostatic potential, HSE06's valence-band top lies 0.71 eV below r²SCAN's, and its conduction-band bottom 0.40 eV above r²SCAN's, whose gap is 4.64 eV with the supercell's settings. Unless it is said below, a deep level stays put while those edges move, so its depth changes by that edge's shift.", "The defect's levels aren't settled, since at a charge of +4 and +3 the whole cell rearranged. Started from the same rearrangement, the perfect supercell gains nothing that matters in PBEsol, so the rearrangement is the defect's own, and reaches too far for this cell.", "The study goes on without counting those runs of the defect, so none of the numbers below is settled. That leaves no calculated state at a charge of +3, though one there may be stable. It may lie far lower, so any formation energy below may be far too high, and any charge beyond those that were calculated is a guess. As the Fermi level rises through the gap, the defect's charge goes from +2 to +1, then 0, then −1, then −2. (+2/+1) lies 0.79 eV above the valence-band top and 4.96 eV below the conduction-band bottom. (+1/0) lies 1.19 eV above the valence-band top and 4.56 eV below the conduction-band bottom. (0/−1) lies 3.31 eV above the valence-band top and 2.43 eV below the conduction-band bottom. (−1/−2) lies 3.34 eV above the valence-band top and 2.41 eV below the conduction-band bottom.", "At a charge of −2, it has 2 Mo at 1.93 to 2.12 Å and 1 Sr at 2.51 Å, and one O atom has moved 0.7 Å away from it. At a charge of −1, with one unpaired electron and 85% of the atoms' spin on two O, it has 2 Mo at 2.03 to 2.19 Å, 1 O at 2.15 Å and 1 Sr at 2.63 Å. At a charge of 0, it has 1 O at 1.50 Å. At a charge of +1, with one unpaired electron and 75% of the atoms' spin on two O, it has 1 O at 1.41 Å. At a charge of +2, it has 2 O at 1.47 Å.", "Formation energy, not settled: 2.23 eV with the Fermi level in mid-gap (0.26 eV at the valence-band top and −2.61 eV at the conduction-band bottom), under the conditions of growth that favour the defect most, with a chemical potential, counted from the element at 0 K, of −1.10 eV for O, in equilibrium with O₂ gas at 1000 K and 1 bar. Under the conditions that favour it least, it costs 2.03 eV more. Where the energy is below zero, the defect would form until it had moved the Fermi level.", "At a charge of −1 the defect can capture a hole from the valence-band top, which frees 3.31 eV. Its luminescence isn't settled, since its levels aren't, so these numbers are only for information. The atoms then rearrange, by 26.3 amu^½ Å in mass-weighted distance, and give 2.37 eV to phonons, so the emission peaks at 0.94 eV. Of that relaxation, 0.33 eV is the correction for the cell's size, mostly for the ions' polarisation beyond it. The motion and its forces are only those within the cell. An atom moves by 1.5 Å or more, so that distance is too long if a like site lies nearer. By the forces that set off that motion, the phonons' mean energy is 25 meV, and so the Huang–Rhys factor is 97. That makes the band 0.57 eV wide at half its height in the cold, and 0.85 eV at 300 K. The two states' parabolas cross 0.09 eV up, which is the classical barrier to capture without light. Any error in HSE06's gap passes into these energies.", "At a charge of +4 and +3 at least one starting structure didn't settle, or rearranged the whole cell, and is left out.", "These further numbers aren't settled. States at a charge of +4 and +3 aren't counted, since the whole cell rearranged. If they are counted, then by r²SCAN's own states, at +4, +3, +2, +1, 0, −1 and −2, (+3/+2) lies 0.76 eV above the valence-band top, and the uncounted state at a charge of +4 misses being stable by 0.80 eV.", "The remaining notes are on the crystal's structure and ground state.", "The crystal lies 53 meV per atom above another structure of this formula, one from the Materials Project in space group I4_1/a."], "on_the_method": {"known_error": "This sort of defect wasn't checked systematically, but donors' levels deeper than 0.1 eV were 0.4 eV from measured ones on average, and anion vacancies' 0.6 eV; formation energies were 0.5 eV off for Schottky and Frenkel pairs, nearly all in halides, and a like calculation of neutral oxygen vacancies was 0.8 eV off."}}, "run_times": {"this_property": ["Our DFT code, r²SCAN single point (24 atoms, 30 k-points): 12 s on 4 vCPUs (AMD EPYC).", "Our DFT code, HSE06 single point with band energies (24 atoms, 20 k-points, bands at 5 k-points): 2.6 min on 16 vCPUs (AMD EPYC).", "Our DFT code, r²SCAN single point with band energies (24 atoms, 48 k-points, bands at 4 k-points): 15 s on 4 vCPUs (AMD EPYC).", "Our DFT code, r²SCAN DFPT Γ-point phonons, permittivity and Born charges with their ground state (24 atoms, 30 k-points, further k-points of its own for the field's response): 71 s on 16 vCPUs (AMD EPYC).", "pydefect, finite-size charge corrections, 26 runs: 2 to 3 s each on 4 vCPUs, summing to 66 s.", "Its runs, timed or not, include those on the perfect crystal, and any on an element, but not those behind its hull of competing phases."]}}